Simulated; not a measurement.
{"formula": "Fr2PuCl6", "space_group": "P-3m1", "property": "effective masses", "method": {"name": "r²SCAN+rVV10 without spin–orbit coupling or phonons, as the bare bands' conductivity masses, averaged over each edge's carriers at 300 K", "program": "The DFT code and BoltzTraP2 26.3.1"}, "notes": ["A carrier's mass is the harmonic mean over directions.", "The distance to the next band is the least at one k-point, among the states within 0.1 eV of the edge.", "A density-of-states mass is that of one band with both spins which would hold as many carriers.", "The moments are held in their order, which a real crystal may have lost at 300 K. Another order, even of nearly the same energy, can halve or double a heavy mass.", "Values are capped at 50 mₑ. A heavier mass is only rough, and the interpolation's noise can make it far too light.", "In reality an actinide's 5f bands are much changed by spin–orbit coupling and by correlation, which are left out, so the figures for any edge that is made of them are only a rough guide.", "The remaining notes are on the crystal's structure and ground state.", "Nearly all the compounds of Fr from which the hull is built are copies of like elements' compounds, so a missing competing phase is likelier than usual.", "A partly filled 5f shell has several states in r²SCAN, and a calculation can end in one that is up to 0.1 eV per atom above the lowest, with another gap and another ranking of the magnetic orders.", "r²SCAN puts the filled 5f levels of plutonium too high and the empty ones too low, so the real gap may be much wider than r²SCAN's, as it was by 1.5 to 2 eV in our tests of three dioxides.", "r²SCAN+rVV10 can choose the wrong magnetic order, or give one to a crystal that really has none."], "caution": "Some of these results are doubtful; see the notes after them.", "structure": {"cell": {"a": 7.441, "c": 6.093}, "sites": [["Fr", "2d", "1/3", "2/3", 0.266], ["Pu", "1a", 0, 0, 0], ["Cl", "6i", 0.1658, 0.8342, 0.7573]], "relaxed_in": "r²SCAN+rVV10", "starting_structure": "a guess, made by putting other elements into another crystal's structure, with its cell estimated from like compounds, by learned potentials and a fit to DFT's volumes"}, "values": {"electron_mass_mₑ": 39, "electron_masses_by_direction_mₑ": {"in the ab plane": "over 50", "along c": 17}, "electron_density_of_states_mass_mₑ": 12, "effective_density_of_conduction_states_at_300_K_per_cm3": 1e+21, "conduction_bottom_at": "A", "distance_to_the_next_conduction_band_of_its_spin_eV": 0.15, "distance_to_the_conduction_bottom_of_the_other_spin_eV": 1.07, "hole_mass_mₑ": 13, "hole_masses_by_direction_mₑ": {"in the ab plane": "over 50", "along c": 4.6}, "hole_density_of_states_mass_mₑ": 11, "effective_density_of_valence_states_at_300_K_per_cm3": 9.3e+20, "valence_top_at": "Γ", "distance_to_the_next_valence_band_of_its_spin_eV": 0.03, "distance_to_the_valence_top_of_the_other_spin_eV": 0.75}, "ground_state": {"method": "r²SCAN+rVV10", "program": "dft", "energy_above_hull_meV_per_atom": 0, "magnetic_order": "ferromagnetic", "kind_of_order_is_decided_in_this_method": false}, "notes_on_the_results": {"notes": ["Electrons, whose edge lies at A: 120 mₑ in the ab plane and 16.9 along c, with a harmonic mean of 39.4. Their density-of-states mass, that of one band with both spins which would hold as many carriers as all their valleys do, is 11.8 mₑ. At the edge's own wavevector, the next band of its spin lies 0.42 eV higher. Among the states within 0.1 eV of the edge, that vertical distance falls to about 0.15 eV. The other spin's edge lies about 1.07 eV higher.", "Holes, whose edge lies at Γ: 100 mₑ in the ab plane and 4.61 along c, with a harmonic mean of 12.7. Their density-of-states mass, that of one band with both spins which would hold as many carriers as all their valleys do, is 11.1 mₑ. At the edge's own wavevector, the next band of its spin lies 0.33 eV lower. Among the states within 0.1 eV of the edge, that vertical distance falls to about 0.03 eV. The other spin's edge lies about 0.75 eV lower.", "HSE06 puts the conduction bottom at M, so the electrons' masses may differ from these.", "HSE06 puts the valence top at L, so the holes' masses may differ from these.", "The gap of these bands, 1.24 eV, is well under HSE06's, 2.86, so their edges may be other states than the real ones, or have other shapes.", "The remaining notes are on the crystal's structure and ground state.", "The ground state's moments on plutonium are the spins alone, without the orbital moments that spin–orbit coupling brings. The real moments on plutonium, and their order, may be quite different, or they may vanish.", "The magnetic order is undecided, since the lowest states are too close to rank with confidence.", "The magnetic order is in doubt, since the runs that ranked the orders may have filled the orbitals differently."], "on_the_method": {"known_error": "We have no test on magnets or on bands as narrow as its electrons' and holes', whose masses depend strongly on the functional, and whose real carriers often hop as small polarons."}}, "run_times": {"this_property": ["r²SCAN+rVV10 single point with band energies, 4 runs (9 atoms, 150 k-points, spin-polarised): from 43 s (bands at 31 k-points) to 64 s (bands at 320 k-points) on 16 vCPUs (Intel Xeon), summing to 3.5 min.", "r²SCAN+rVV10 single point with band energies (9 atoms, 150 k-points, bands at 1 k-point, spin-polarised): 1.7 min on 4 vCPUs (Intel Xeon).", "BoltzTraP2, band interpolation and Boltzmann transport (9 atoms, 7 bands, 68 irreducible k-points): 4 s on 4 vCPUs (Intel Xeon).", "Together these used 64 vCPU-minutes."]}}